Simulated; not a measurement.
{"formula": "Sr2Ni12P7", "space_group": "P-6", "property": "orbital make-up of the electronic states", "method": {"name": "r²SCAN, with Löwdin's projections of the states", "program": "our DFT code", "known_error": "In our tests on 61 crystals, our DFT code and VASP agreed within 0.05 eV on a centre and 1 point on a share nine times in ten, but another choice of orbitals often changes a share by 10 to 60% of itself, and typically moves a centre by 0.1 eV, or by 0.3 for an early metal's d and 0.7 for a metal's p."}, "notes": ["Our DFT code projects the states on free atoms' orbitals, made orthogonal by Löwdin's method, and our own script averages over energy, so counts and shares are approximate.", "A shell's centre is the mean energy of the middle 80% of its filled states, over all its element's atoms, and its marks are the means around their 10% and 90% points. Its count includes its share of the bonds, so a formally empty shell has one too.", "Energies are from the Fermi level, and states are counted down to −12 eV, or −17 for P 3p. A shell may have gaps between its marks, so its centre is a mean and needn't be a level. Weight in a distant band can pull a mark far out, and the centre too.", "Densities of states are of both spins, and are converged to about 5%, except beside narrow peaks and in dips. Those at the Fermi level are averaged over about 0.1 eV, so beside a steep edge they take in its tail.", "The rest of the states lies in shells that aren't named, such as most elements' outer s, or in no orbital, as between the atoms. Most metals' empty p shells aren't projected on, so their neighbours' counts and shares take in part of that weight.", "The empty d shell of Sr is projected on for the shares, and not for the counts.", "The d shell of Sr is wide enough to take in part of the neighbours' states, so its weight at the Fermi level can be too high."], "structure": {"cell": {"a": 9.113, "c": 3.717}, "sites": [["Sr", "1a", 0, 0, 0], ["Sr", "1d", "1/3", "2/3", 0.5], ["Ni", "3j", 0.0962, 0.3909, 0], ["Ni", "3j", 0.3962, 0.2111, 0], ["Ni", "3k", 0.0437, 0.7574, 0.5], ["Ni", "3k", 0.5529, 0.1272, 0.5], ["P", "1e", "2/3", "1/3", 0], ["P", "3j", 0.0688, 0.6314, 0], ["P", "3k", 0.2724, 0.0367, 0.5]], "relaxed_in": "r²SCAN", "starting_structure": "a calculated one from the Alexandria database"}, "values": {"filled_shells": {"Ni 3d": {"electrons_per_atom": 8.9, "centre_eV": -2.34, "lower_mark_eV": -4.5, "upper_mark_eV": -0.9}, "P 3p": {"electrons_per_atom": 4.0, "centre_eV": -5.02, "lower_mark_eV": -7.0, "upper_mark_eV": -1.6}}, "states_at_the_fermi_level_per_eV_per_atom": 0.7, "mean_states_per_eV_per_atom_in_ranges_from_the_fermi_level": {"−1.5 to 0 eV": 0.84, "−0.3 to 0 eV": 0.63, "0 to 0.3 eV": 0.44, "0 to 1.5 eV": 0.44}, "shares_at_the_fermi_level_percent": {"Ni 3d": 66, "P 3p": 22, "Sr 4d": 6, "the rest": 6}, "states_at_the_fermi_level_per_eV_per_atom_of_its_element": {"Sr 4d": 0.43, "Ni 3d": 0.81, "P 3p": 0.46}}, "ground_state": {"method": "r²SCAN", "program": "our DFT code", "energy_above_hull_meV_per_atom": 94, "magnetic_order": "none"}, "notes_on_the_results": {"notes": ["Within 1.5 eV of the Fermi level the density of states, per eV and atom and averaged over about 0.1 eV, is highest (1.64) at the lower end of that range. Within 1.5 eV of the Fermi level it is lowest (0.33) at the upper end of that range."]}, "run_times": {"this_property": ["Our DFT code, r²SCAN single point with density of states, 2 runs (21 atoms, 250 k-points, 1,458-point k-mesh for the density of states): 2.2 to 3.5 min each on 16 vCPUs (Intel Xeon).", "Of these, the runs added for the analysis of the shells (methods run: r²SCAN) used 36 vCPU-minutes.", "Of these, the runs added for the analysis of the Fermi level (methods run: r²SCAN) used 55 vCPU-minutes.", "A calculation may also rest on runs that weren't added for it."]}}